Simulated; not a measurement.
{"series": "Knocking atoms off bare tetragonal SrTiO₃(001), SrO-ended, along the normal", "what_changes": "the kicked atoms", "about": "These values are gathered from the members' own records, and the series may have further members that aren't given here. A pair of members is compared in the methods that have both. The methods disagree on it if two put it in opposite orders, each by more than any stated margin, and it's otherwise too close to tell if one is within that margin. Signs are counted likewise. A percentage is null where the mean size is within the margin. Agreement between methods doesn't show that they're right.", "quantities": [{"quantity": "the least kick that takes it off, in eV", "methods_and_checks": ["Molecular dynamics in r²SCAN in VASP, on few k-points, with each threshold found to within 3%. Where surfaces are compared, each has one site, chosen for its few bonds to the host, and beside a foreign atom if any is. It needn't be the easiest site. A group's atoms all get the same velocity, and the threshold for a recoil of just one of them could be quite different. A sample was searched again in other functionals. Three thresholds in r²SCAN were checked against electron-beam damage. A threshold's largest part is the energy to free an atom, which was checked by 24 elements' cohesive energies, without zero-point or spin–orbit terms. In r²SCAN those are a mean of 0.36 eV (6%) off, and the differences between elements 0.51 eV (25%), of which 94% have the right sign. The three thresholds meet the marks that were set beforehand, and those differences miss theirs, of 20%. Neither check has a surface of this sort, so it's unchecked."], "members": [{"member": "O from atom 64, with 6 bonds to Sr and Ti", "note": "The search was stopped unfinished, for want of computing time. A kick of 15.26 eV took the O off, as O. One of 14.22 eV didn't. It probably has to squeeze past another atom. Its own record lists doubts."}, {"member": "O from atom 88, with 5 bonds to Sr and Ti", "note": "Its own record lists doubts.", "r²SCAN": 9.59}, {"member": "Sr from atom 80, with 8 bonds to O", "r²SCAN": 11.4}]}, {"quantity": "the frozen removal energy, in eV", "methods_and_checks": ["In VASP, on few k-points. The energy to take the kicked atoms far away with every atom frozen, theirs and the slab's, as single points on the r²SCAN structure. The slab and the free atoms are each neutral, and each the lowest that a few starting spins led to. The other methods start from r²SCAN's electronic states, and only rVV10 has long-range dispersion. Nothing relaxes, so it's more than a desorption energy. It can't be measured."], "members": [{"member": "O from atom 64, with 6 bonds to Sr and Ti", "note": "Its own record lists doubts.", "r²SCAN": 9.07, "r²SCAN+rVV10": 9.23, "PBEsol": 9.21, "RPBE": 8.06, "HSE06": 8.72}, {"member": "O from atom 88, with 5 bonds to Sr and Ti", "note": "Its own record lists doubts.", "r²SCAN": 8.69, "r²SCAN+rVV10": 8.76, "PBEsol": 8.88, "RPBE": 8.07, "HSE06": 8.3}, {"member": "Sr from atom 80, with 8 bonds to O", "r²SCAN": 11.04, "r²SCAN+rVV10": 11.33, "PBEsol": 10.41, "RPBE": 9.1, "HSE06": 11.2}], "agreement": {"margin": 0.1, "all methods": {"on_each_member's_sign": {"agree": 3, "disagree": 0}, "on_each_pair's_order": {"agree": 2, "disagree": 0, "too_close_to_tell": 1}}, "r²SCAN+rVV10 against r²SCAN": {"on_each_member's_sign": {"agree": 3, "disagree": 0}, "on_each_pair's_order": {"agree": 3, "disagree": 0}, "mean_difference": 0.173, "mean_absolute_difference_as_percent_of_the_mean_size": 1.8, "mean_absolute_difference_in_changes_between_members_as_percent_of_their_mean_size": 9.4}, "PBEsol against r²SCAN": {"on_each_member's_sign": {"agree": 3, "disagree": 0}, "on_each_pair's_order": {"agree": 3, "disagree": 0}, "mean_difference": -0.1, "mean_absolute_difference_as_percent_of_the_mean_size": 3.3, "mean_absolute_difference_in_changes_between_members_as_percent_of_their_mean_size": 34.9}, "RPBE against r²SCAN": {"on_each_member's_sign": {"agree": 3, "disagree": 0}, "on_each_pair's_order": {"agree": 2, "disagree": 0, "too_close_to_tell": 1}, "mean_difference": -1.19, "mean_absolute_difference_as_percent_of_the_mean_size": 12.4, "mean_absolute_difference_in_changes_between_members_as_percent_of_their_mean_size": 56.2}, "HSE06 against r²SCAN": {"on_each_member's_sign": {"agree": 3, "disagree": 0}, "on_each_pair's_order": {"agree": 3, "disagree": 0}, "mean_difference": -0.193, "mean_absolute_difference_as_percent_of_the_mean_size": 3.1, "mean_absolute_difference_in_changes_between_members_as_percent_of_their_mean_size": 23.4}}}]}